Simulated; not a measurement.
{"formula": "SrCaMgBi2", "space_group": "Cmc2_1", "property": "electronic permittivity and Born charges", "method": {"name": "HSE06 perturbation theory, with the ions held, on the structure from r²SCAN+rVV10", "program": "dft", "known_error": "In our tests of HSE06 on 19 crystals without moments, the electronic permittivity was typically 2% from the measured one, and at worst 35% too low."}, "notes": ["The indices and the reflectance, at normal incidence, hold well below the gap and above the vibrations, and the polarisability is by Clausius and Mossotti's relation. A single permittivity is a mean over directions, and the single index and the reflectance follow from the mean electronic permittivity. The principal indices are listed lowest first, and the birefringence is their spread.", "Tensors have x along a and y in the plane of a and b, and a Born tensor is that of the atom at its site's listed position, with a row for each direction of the field. An element's sites are numbered in the structure's order.", "The structure's stability wasn't tested in HSE06.", "The remaining notes are on the crystal's structure and ground state.", "The ground state's two gaps alone don't show whether spin–orbit coupling has inverted the bands.", "Without spin–orbit coupling, the gap in r²SCAN+rVV10 of a compound of Pb, Bi or Po can be far wider than the real one, as it is in PbTe and Bi₂Te₃.", "With spin–orbit coupling a gap in r²SCAN+rVV10 is usually too narrow, unless the bands are inverted, so it needn't be nearer the real one than the gap without."], "caution": "Some of these results are doubtful; see the notes after them.", "values": {"electronic_permittivity": 10.6, "refractive_index": 3.26, "principal_refractive_indices": [3.236, 3.251, 3.279], "birefringence": 0.043, "reflectance_below_the_gap": 0.281, "electronic_polarisability_Å3_per_formula_unit": 29.6, "electronic_permittivity_tensor": [[10.6, 0, 0], [0, 10.5, 0], [0, 0, 10.8]], "born_charges_e": [{"site": "Sr", "mean": 2.55, "tensor": [[2.35, 0, 0], [0, 3.15, 0.07], [0, 0.3, 2.16]]}, {"site": "Ca", "mean": 2.0, "tensor": [[2.45, 0, 0], [0, 1.6, 0.29], [0, 0.13, 1.96]]}, {"site": "Mg", "mean": 1.63, "tensor": [[1.85, 0, 0], [0, 1.42, 0.2], [0, -0.09, 1.62]]}, {"site": "Bi1", "mean": -3.1, "tensor": [[-3.16, 0, 0], [0, -3.34, 0.13], [0, -0.03, -2.8]]}, {"site": "Bi2", "mean": -3.09, "tensor": [[-3.5, 0, 0], [0, -2.82, -0.29], [0, -0.17, -2.94]]}]}, "structure": {"cell": {"a": 4.798, "b": 18.331, "c": 7.412}, "sites": [["Sr", "4a", 0, 0.1978, 0], ["Ca", "4a", 0, 0.02, 0.2968], ["Mg", "4a", 0, 0.4035, 0.1245], ["Bi", "4a", 0, 0.1715, 0.5179], ["Bi", "4a", 0, 0.4371, 0.517]], "relaxed_in": "r²SCAN+rVV10", "starting_structure": "a guess, made by putting other elements into another crystal's structure, and relaxing or resizing it with learned potentials"}, "ground_state": {"method": "r²SCAN+rVV10", "program": "dft", "energy_above_hull_meV_per_atom": 0, "magnetic_order": "none"}, "notes_on_the_results": {"notes": ["Those differ slightly, which adds to the error of any difference between the runs, and can by itself fail a check.", "The field's k-mesh was a little too coarse. So HSE06's response is corrected by two thirds of the change that r²SCAN shows from that mesh to a converged one, since HSE06's electronic permittivity changed by about that share in our tests. Uncorrected, the mean electronic permittivity is 10.26.", "Where the gap without exact exchange is narrow or closed, as it is here, HSE06's electronic permittivity can be far off.", "Spin–orbit coupling more than halves the gap in r²SCAN+rVV10, so these values, which leave it out, may be far off."]}, "run_times": {"this_property": ["HSE06 single point (10 atoms, 36 k-points): 33 s on 16 vCPUs (AMD EPYC).", "HSE06 DFPT permittivity and Born charges with their ground state (10 atoms, 36 k-points): 18 min on 32 vCPUs (AMD EPYC).", "r²SCAN DFPT permittivity and Born charges with their ground state (10 atoms, 36 k-points): 78 s on 16 vCPUs (AMD EPYC).", "r²SCAN DFPT permittivity and Born charges with their ground state (10 atoms, 80 k-points, 630-point k-mesh for the density and further k-points of its own for the field's response): 2.7 min on 16 vCPUs (AMD EPYC).", "Together these used 11 vCPU-hours."]}}